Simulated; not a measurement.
{"formula": "FeHP2O7", "space_group": "P2_1/c", "property": "orbital make-up of the electronic states", "method": {"name": "r²SCAN+U (U = 2.5 eV on Fe), with Löwdin's projections of the states", "program": "our DFT code", "known_error": "In our tests on eleven compounds of Cr to Ni, VASP's U, which acts on other orbitals than our DFT code's, gave the d states 1 to 9 points more of the valence edge, in one made the lowest empty state another band's, and moved the d states' centre up by up to 0.4 eV and the anion's p down by up to 0.6 in the five where those were compared, while another choice of orbitals often changes a share by 10 to 60% of itself."}, "notes": ["Our DFT code projects the states on free atoms' orbitals, made orthogonal by Löwdin's method, and our own script averages over energy, so counts and shares are approximate.", "A shell's centre is the mean energy of the middle 80% of its filled states, over all its element's atoms, and its marks are the means around their 10% and 90% points. Its count includes its share of the bonds, so a formally empty shell has one too.", "What a shell has below the lowest energy that is counted, as in the 2s bands of N, O and F, is left out, so its count can be short.", "Energies are from the valence-band top, and states are counted down to −12 eV. A shell may have gaps between its marks, so its centre is a mean and needn't be a level. Weight in a distant band can pull a mark far out, and the centre too.", "The U lowers the filled states of the shell that it acts on and raises the empty ones, so these figures depend on its size.", "The shares of the highest filled and the lowest empty state are means over any states that are degenerate with them. Those within 0.3 eV can differ, since a flatter band nearby can outweigh that state.", "The rest of the states lies in shells that aren't named, such as most elements' outer s, or in no orbital, as between the atoms. Most metals' empty p shells aren't projected on, so their neighbours' counts and shares take in part of that weight.", "The remaining notes are on the crystal's structure and ground state.", "In our tests on oxides, the gap in r²SCAN with a U missed measured ones by 0.5 eV on average, and was about as often too wide as too narrow.", "r²SCAN+U can choose the wrong magnetic order, or give one to a crystal that really has none."], "structure": {"cell": {"a": 7.409, "b": 8.307, "c": 9.828, "beta": 124.71}, "sites": [["Fe", "4e", 0.0457, 0.1977, 0.0225], ["H", "4e", 0.3839, 0.1173, 0.4943], ["P", "4e", 0.061, 0.5096, 0.2388], ["P", "4e", 0.4247, 0.7175, 0.3054], ["O", "4e", 0.0032, 0.5036, 0.3664], ["O", "4e", 0.0718, 0.1592, 0.6887], ["O", "4e", 0.0896, 0.1208, 0.4057], ["O", "4e", 0.2699, 0.7303, 0.6285], ["O", "4e", 0.3053, 0.5794, 0.3389], ["O", "4e", 0.36, 0.1511, 0.1503], ["O", "4e", 0.4607, 0.6449, 0.9262]], "relaxed_in": "r²SCAN+U (U = 2.5 eV on Fe)", "starting_structure": "a calculated one from the Materials Project"}, "values": {"filled_shells": {"Fe 3d": {"electrons_per_atom": 5.6, "centre_eV": -5.64, "lower_mark_eV": -7.5, "upper_mark_eV": -1.7}, "H 1s": {"electrons_per_atom": 0.3, "centre_eV": -7.33, "lower_mark_eV": -9.5, "upper_mark_eV": -3.9}, "P 3p": {"electrons_per_atom": 1.1, "centre_eV": -5.43, "lower_mark_eV": -8.9, "upper_mark_eV": -2.1}, "O 2p": {"electrons_per_atom": 5.1, "centre_eV": -2.99, "lower_mark_eV": -7.2, "upper_mark_eV": -0.6}}, "shares_within_0.3_eV_of_the_valence_band_top_percent": {"O 2p": 92, "Fe 3d": 6, "P 3p": 1, "the rest": 2}, "shares_within_0.3_eV_of_the_conduction_band_bottom_percent": {"Fe 3d": 90, "O 2p": 8, "P 3p": 1, "the rest": 1}, "shares_of_the_highest_filled_state_percent": {"O 2p": 92, "Fe 3d": 5, "P 3p": 1, "the rest": 2}, "shares_of_the_lowest_empty_state_percent": {"Fe 3d": 92, "O 2p": 6, "P 3p": 1, "the rest": 1}}, "ground_state": {"method": "r²SCAN+U", "program": "our DFT code", "energy_above_hull_meV_per_atom": 6, "magnetic_order": "antiferromagnetic"}, "notes_on_the_results": {"notes": ["The remaining notes are on the crystal's structure and ground state.", "The crystal lies 6 meV per atom above another structure of this formula, one from the Materials Project in space group P2_1/c too but with its atoms arranged differently."]}, "run_times": {"this_property": ["Our DFT code, r²SCAN+U single point with density of states (88 atoms, 3×3×3 k-mesh, 210-point k-mesh for the density of states, spin-polarised): 7.0 min on 16 vCPUs (AMD EPYC)."]}}